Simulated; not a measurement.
{"formula": "ScTa2Ru3", "space_group": "P4/mmm", "property": "Bader charges", "method": {"name": "r²SCAN, with Bader's analysis of the density", "program": "our DFT code", "known_error": "In our tests on over 100 crystals, our DFT code's and VASP's mean charges of an element differed by 0.01 e in the median, and by about 0.3 e at most, in perchlorates, where our DFT code's match a calculation with all the electrons."}, "notes": ["Sites are numbered by element in the order of the structure's list, and are given only where an element's atoms differ by 0.05 e or more.", "A Bader charge is not an oxidation state: in a salt it's usually smaller, and in an alloy it also counts how the atoms share the space.", "Our own script averages the atoms' charges, and gives any maximum of the density on a bond between two like atoms of a non-metal or metalloid to those atoms.", "Electrons between the atoms, as in an electride, count as an atom's unless the density has a maximum there.", "The values leave out spin–orbit coupling.", "The remaining notes are on the crystal's structure and ground state.", "The magnetic orders were compared without spin–orbit coupling, which is strong on Ru, and can change which is lowest."], "caution": "The crystal's structure or ground state is in some doubt; see the notes after the results.", "structure": {"cell": {"a": 3.165, "c": 9.531}, "sites": [["Sc", "1a", 0, 0, 0], ["Ta", "2g", 0, 0, 0.3335], ["Ru", "1d", 0.5, 0.5, 0.5], ["Ru", "2h", 0.5, 0.5, 0.1762]], "relaxed_in": "r²SCAN", "starting_structure": "a calculated one from the Alexandria database"}, "values": {"mean_charges_e": {"Sc": 1.53, "Ta": 1.25, "Ru": -1.34}, "charges_of_unlike_sites_e": {"Ru1": -1.2, "Ru2": -1.41}, "mean_basin_volumes_Å3": {"Sc": 9.9, "Ta": 13.4, "Ru": 19.6}}, "ground_state": {"method": "r²SCAN", "program": "our DFT code", "energy_above_hull_meV_per_atom": 26, "magnetic_order": "ferromagnetic", "kind_of_order_is_decided_in_this_method": false}, "notes_on_the_results": {"notes": ["The remaining notes are on the crystal's structure and ground state.", "The magnetic order is undecided, since the lowest states are too close to rank with confidence. DFT often gives a metal weak moments that the real one lacks, so this one's may not be real."]}, "run_times": {"this_property": ["Our DFT code, r²SCAN single point with Bader charges (6 atoms, 968 k-points, spin-polarised): 49 s on 4 vCPUs (AMD EPYC)."]}}